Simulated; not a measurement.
{"formula": "Au4In", "space_group": "C2/m", "property": "surface energy and work function", "of": {"face": "(2 0 -1)", "termination": "half a plane of In, with Au at 0.93 Å beneath it as cut"}, "method": {"name": "r²SCAN on a slab", "program": "dft", "known_error": "In our r²SCAN tests, work functions were 0.2 eV too low on average and up to 0.7 (37 faces of 16 crystals), and five elements' mean surface energies within 21% of measurement; compounds' are untested."}, "notes": ["The surface stress is rough: in our test on one face of a metal, it went from 0.8 to 1.9 N/m with the mesh and the thickness.", "The cut leaves half of one plane on each side, and a face that ends in a whole plane can have very different values.", "The cut breaks 30.8 Au–In (2.92 to 2.97 Å) and 20.5 Au–Au (2.92 to 2.98 Å) bonds per nm², for the two new faces together.", "The slab is bare and stoichiometric. A learned potential (PET-OMat) chose its cut and starting positions, from which r²SCAN relaxed it. A reconstruction may have been missed, and no other thickness was tried.", "The values leave out spin–orbit coupling.", "The remaining notes are on the crystal's structure and ground state.", "The crystal's structure is within 0.1 Å of space group I4/m."], "values": {"surface_energy_J_per_m2": 0.87, "work_function_eV": 4.6, "tensile_surface_stress_averaged_over_directions_N_per_m": 1.1, "outer_atoms_move_out_from_slab_middle_A": {"In": -0.21}}, "structure": {"cell": {"a": 9.349, "b": 4.163, "c": 6.594, "beta": 134.84}, "sites": [["Au", "4i", 0.1979, 0, 0.802], ["Au", "4i", 0.396, 0, 0.594], ["In", "2a", 0, 0, 0]], "relaxed_in": "r²SCAN", "starting_structure": "a calculated one from the Alexandria database", "slab": {"atoms": 30, "thickness_A": 14.0, "surface_cell": {"a": 5.11, "b": 7.81, "gamma": 102.9}}}, "ground_state": {"method": "r²SCAN", "program": "dft", "energy_above_hull_meV_per_atom": 2, "magnetic_order": "none"}, "notes_on_the_results": {"notes": ["Another cut of this face gives 0.93 J/m², as the mean of its two sides.", "The remaining notes are on the crystal's structure and ground state.", "The crystal's relaxation began in space group P-1 with 5 atoms in the primitive cell, and ended within 0.03 Å of the higher symmetry of space group C2/m."]}, "run_times": {"this_property": ["The learned potential PET-OMat, first guess at the structure, which DFT may not use (5 atoms): 6 s on 4 vCPUs (AMD EPYC).", "The learned potential PET-OMat, screening and relaxations of candidate slabs, 3 runs (at most 112 atoms): from 36 s (1 face) to 2.3 min (15 faces) on 16 vCPUs, summing to 3.6 min.", "r²SCAN relaxation in a fixed cell, 5 runs (cell with vacuum): from 49 s (15 atoms, 72 k-points, 5 steps) to 2.9 min (30 atoms, 40 k-points, 6 steps) on 16 vCPUs, summing to 7.7 min.", "r²SCAN single point, 10 runs: from 15 s (5 atoms, 2,002 k-points) to 2.0 min (30 atoms, 77 k-points, cell with vacuum) on 16 vCPUs, summing to 8.8 min.", "Together these used 5.3 vCPU-hours.", "These runs were for 5 cuts of its faces together."]}}